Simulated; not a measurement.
{"formula": "HfTi2Pt4Sb4", "space_group": "I-42m", "property": "lattice thermal conductivity", "of": {"temperature_K": 300}, "method": {"name": "the phonons' Boltzmann equation with three-phonon, four-phonon and isotope scattering, and wave-like tunnelling between branches, on forces from r²SCAN", "program": "The DFT code, phono3py 4.13 and FourPhonon 1.3, with our own scripts for the force constants", "known_error": "In our test of r²SCAN near 300 K on 44 crystals that are bonded in three dimensions, it lay typically 13% above single crystals' measured values and 50% above polycrystals', and one in ten was off by a factor of 2."}, "notes": ["Hf and Ti are ordered here on sites with like surroundings, over which a real sample may mix them at random. The conductivity is the ordered model's. Scattering by disorder is left out, so the disordered alloy's may be several times lower, above all where it mixes unlike masses.", "The conductivity is a mean over directions, for the perfect lattice as it is at 0 K, whether or not that survives to this temperature.", "The force constants were fitted to the forces in 126 randomly displaced supercells, with Born charges found by perturbation theory with r²SCAN.", "The strongest bonds set the cubic forces' share, which says little of a loosely held atom.", "The carriers' medians are weighted by the heat that each mode carries, and that of the free path needn't be the product of the other two. These medians follow whichever modes still carry the heat, so more scattering can raise them.", "Branches are counted from the lowest at each wavevector.", "The phonons' mesh has 810 wavevectors, and a listed mode's share of the heat is that of all its equivalent wavevectors together. The modes nearest Γ also stand for the longer waves that the mesh misses, so their shares, and those of the lowest frequencies, depend on the mesh.", "Tunnelling between branches is in the conductivity, and is left out of the shares of the heat and of the medians.", "The grains' walls are taken to scatter every phonon. The values by axis within one grain include tunnelling.", "An element's sites are numbered in the order in which the structure lists them.", "Wavevectors q are in the reciprocal axes of the conventional cell.", "The values leave out spin–orbit coupling.", "The remaining notes are on the crystal's structure and ground state.", "With spin–orbit coupling a gap in r²SCAN is usually too narrow, so it needn't be nearer the real one than the gap without."], "caution": "The crystal's structure or ground state is in some doubt; see the notes after the results.", "values": {"conductivity_W_per_m_K": 9.7, "conductivity_by_axis_W_per_m_K": {"a": 9.7, "b": 9.7, "c": 9.7}, "isotopically_pure_conductivity_W_per_m_K": 9.8, "conductivity_in_100_nm_grains_W_per_m_K": 4.5, "conductivity_by_axis_within_one_100_nm_grain_W_per_m_K": {"a": 4.7, "b": 4.7, "c": 4.2}, "frequency_below_which_heat_is_carried_in_100_nm_grains_cm-1": {"50%": 55, "90%": 118}, "percent_of_heat_by_the_lowest_three_branches_in_100_nm_grains": 70, "lattice_thermal_diffusivity_mm2_per_s": 5.4, "isochoric_heat_capacity_MJ_per_m3_K": 1.8, "heat_carriers": {"median_free_path_nm": 120, "median_speed_km_per_s": 2.1, "median_lifetime_ps": 48, "percent_of_heat_capacity_that_carries_half_the_heat": 0.98}, "frequency_below_which_heat_is_carried_cm-1": {"50%": 41, "90%": 83}, "percent_of_heat_by_frequency_cm-1": {"0 to 20": 14, "20 to 40": 35, "40 to 60": 28, "60 to 80": 12, "80 to 100": 5, "100 to 120": 2, "over 120": 5}, "percent_of_heat_by_branch": {"1": 32, "2": 24, "3": 29, "4": 3, "5": 2, "6": 1, "7 to 33": 9}, "modes_that_carry_the_most_heat": [{"branch": 3, "at": "q = (1/9, 0, 0)", "equivalent_wavevectors": 4, "frequency_cm-1": 24, "speed_km_per_s": 4.0, "lifetime_ps": 160, "percent_of_heat": 4.5}, {"branch": 3, "at": "q = (1/9, 0, 1/5)", "equivalent_wavevectors": 8, "frequency_cm-1": 34, "speed_km_per_s": 4.1, "lifetime_ps": 80, "percent_of_heat": 3.8}, {"branch": 3, "at": "q = (0, 0, 1/5)", "equivalent_wavevectors": 2, "frequency_cm-1": 22, "speed_km_per_s": 4.0, "lifetime_ps": 280, "percent_of_heat": 3.3}, {"branch": 1, "at": "q = (1/9, 0, 1/5)", "equivalent_wavevectors": 8, "frequency_cm-1": 15, "speed_km_per_s": 1.9, "lifetime_ps": 340, "percent_of_heat": 3.3}, {"branch": 2, "at": "q = (1/9, 0, 0)", "equivalent_wavevectors": 4, "frequency_cm-1": 15, "speed_km_per_s": 2.4, "lifetime_ps": 260, "percent_of_heat": 2.6}, {"branch": 3, "at": "q = (1/9, 1/9, 1/5)", "equivalent_wavevectors": 8, "frequency_cm-1": 43, "speed_km_per_s": 4.1, "lifetime_ps": 46, "percent_of_heat": 1.9}, {"branch": 1, "at": "q = (1/9, 0, 0)", "equivalent_wavevectors": 4, "frequency_cm-1": 14, "speed_km_per_s": 2.3, "lifetime_ps": 200, "percent_of_heat": 1.8}, {"branch": 2, "at": "q = (1/9, 0, 1/5)", "equivalent_wavevectors": 8, "frequency_cm-1": 19, "speed_km_per_s": 2.4, "lifetime_ps": 110, "percent_of_heat": 1.7}], "heat_capacity_weighted_anharmonic_linewidth_percent_of_frequency": 0.49, "cubic_forces_at_classical_thermal_displacements_percent_of_harmonic": 15, "four_phonon_percent_of_heat_carrying_phonons_scattering": 3, "tunnelling_percent_of_conductivity": 1}, "structure": {"cell": {"a": 6.268, "c": 12.271}, "sites": [["Hf", "2a", 0, 0, 0], ["Ti", "4d", 0, 0.5, 0.25], ["Pt", "8i", 0.2362, 0.2362, 0.1336], ["Sb", "4c", 0, 0.5, 0], ["Sb", "4e", 0, 0, 0.2663]], "relaxed_in": "r²SCAN", "starting_structure": "a calculated one from the Open Quantum Materials Database"}, "ground_state": {"method": "r²SCAN", "program": "dft", "energy_above_hull_meV_per_atom": 8, "magnetic_order": "none"}, "notes_on_the_results": {"notes": ["The conductivity would be 4% higher without four-phonon scattering, and unchanged in the relaxation-time approximation.", "Our own correction for the longest sound waves, which phono3py's mesh samples poorly, gives 12% of the conductivity.", "By the fitted force constants, the lowest optical mode at Γ is 89 cm⁻¹, with 68% of its kinetic energy on Pt and 32% on Sb (20% on Sb2 and 12% on Sb1); and the lowest mode of the waves that double the cell, at q = (1/2, 0, 1/2), is 51 cm⁻¹, with 52% of its kinetic energy on Pt, 30% on Sb (15% on Sb1 and 14% on Sb2) and 15% on Hf. A mode can be low because its atoms are heavy, so these shares needn't show which atom is held most loosely.", "A separate calculation of its harmonic spectrum, by frozen waves, found no imaginary mode at its own wavevectors.", "The remaining notes are on the crystal's structure and ground state.", "Without spin–orbit coupling, a narrow gap in r²SCAN of a compound of Sb, Te, Hg or Tl can be too wide as well as too narrow."]}, "run_times": {"this_property": ["Drawing of randomly displaced supercells: 1 s on 4 vCPUs (AMD EPYC).", "r²SCAN single point, 118 runs: from 12 s (33 atoms, 12 k-points) to 43 s (55 atoms, 12 k-points) on 16 vCPUs (AMD EPYC), summing to 41 min.", "r²SCAN single point, 12 runs (33 atoms, 9 k-points): 30 to 41 s each on 4 vCPUs (AMD EPYC), summing to 7.2 min.", "r²SCAN DFPT permittivity and Born charges with their ground state (11 atoms, 5×5×5 k-mesh, further k-points of its own for the field's response): 44 s on 16 vCPUs (AMD EPYC).", "phono3py and FourPhonon, phonon Boltzmann transport with three-phonon scattering and randomly sampled four-phonon processes, after a fit of force constants to given forces (11 atoms, 810 three-phonon q-points): 3.1 min on 16 vCPUs (AMD EPYC).", "Together these used 12 vCPU-hours."]}}